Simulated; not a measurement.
{"formula": "CsPbCl3", "space_group": "Pnma", "property": "band gap under pressure", "method": {"name": "r²SCAN+rVV10, from cells of slightly less and more volume with the shape and atoms relaxed, at 0 K", "program": "dft", "known_error": "In our tests of r²SCAN on nine mostly stiff crystals without moments, the gap's dE/d ln V was on average 1.0 eV from the measured one and its dE/dP 7 meV per GPa, though a soft crystal's error per GPa can be many times that."}, "notes": ["The slopes leave out spin–orbit coupling, which can change them.", "The remaining notes are on the crystal's structure and ground state.", "Without spin–orbit coupling, the gap in r²SCAN+rVV10 of a halide of Tl or Pb is typically about 10% too narrow.", "With spin–orbit coupling a gap in r²SCAN+rVV10 is usually too narrow, so it needn't be nearer the real one than the gap without."], "structure": {"cell": {"a": 8.013, "b": 11.23, "c": 7.682}, "sites": [["Cs", "4c", 0.0592, 0.25, 0.4824], ["Pb", "4a", 0, 0, 0], ["Cl", "4c", 0.4925, 0.25, 0.5655], ["Cl", "8d", 0.2011, 0.5343, 0.6971]], "relaxed_in": "r²SCAN+rVV10", "starting_structure": "a calculated one from the Open Quantum Materials Database"}, "values": {"gap_slope_with_pressure_meV_per_GPa": -79.6, "gap_slope_with_log_volume_eV": 1.81, "least_direct_gap_slope_with_log_volume_eV": 1.81, "hydrostatic_bulk_modulus_GPa": 22.8}, "measured": ["Measured: bulk modulus 25.4 GPa (3D perovskite, single crystal, equation-of-state fit to published single-crystal X-ray data).", "Measured: bulk modulus 19 GPa (orthorhombic perovskite, 300 K, high-pressure synchrotron powder XRD)."], "ground_state": {"method": "r²SCAN+rVV10", "program": "dft", "energy_above_hull_meV_per_atom": 10, "band_gap_eV": 2.73, "band_gap_with_spin_orbit_eV": 1.59, "magnetic_order": "none"}, "notes_on_the_results": {"notes": ["With 2% less and more volume (steps of 0.02 in ln V), and the shape and atoms relaxed, the pressure changes by +0.46 and −0.45 GPa, which is a bulk modulus of 22.8 GPa. Each 1% of volume changes a by 0.09%, b by 0.15% and c by 0.76%.", "The r²SCAN+rVV10 gap changes by −34 meV when squeezed and by +38 meV when stretched, so dE/d ln V is 1.81 eV and dE/dP is −79.6 meV per GPa.", "The gap stays direct, so the least direct gap has nearly the same slope."]}, "run_times": {"this_property": ["r²SCAN+rVV10 relaxation in a fixed cell, 8 runs (20 atoms, 72 k-points): from 14 s (1 step) to 33 s (4 steps) on 16 vCPUs (AMD EPYC), summing to 2.9 min.", "r²SCAN+rVV10 single point with band energies, 3 runs (20 atoms, 18 k-points, bands at 42 k-points): 14 to 16 s each on 16 vCPUs (AMD EPYC), summing to 44 s.", "Together these used 57 vCPU-minutes."]}}